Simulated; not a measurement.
{"formula": "TeSe", "space_group": "P1", "property": "point defect", "of": {"defect": "P on Se's site", "site": ["Se", "1a", 0.7339, 0.7725, 0.8357]}, "method": {"name": "r²SCAN+rVV10 supercell at one k-point, searched from several starting structures in PBEsol, corrected for its size, and set against HSE06's band edges", "program": "VASP 6.6.1, with our DFT code for the band edges and the permittivity, and pydefect 0.10.1 for the correction", "known_error": "Twenty-four acceptors' levels were 0.26 eV from measured ones on average, and mostly too deep; formation energies were 0.5 eV off for Schottky and Frenkel pairs, nearly all in halides, and a like calculation of neutral oxygen vacancies was 0.8 eV off."}, "notes": ["Charges from +3 to −1 were calculated, in a supercell of 48 atoms whose images lie 11.5 Å apart. There, at one mean-value k-point, away from Γ, VASP relaxed 19 defect structures with PBEsol, and then, with r²SCAN+rVV10, the best at each charge that the defect held. A relaxation stops, often at its first step in the second functional, once it is predicted to gain under 4 meV more in the first or 8 meV in the second, and that gain is counted. One that runs out of steps may have up to 50 meV left. The size correction (after Kumagai and Oba) uses a static permittivity of 19 to 31 by axis. Of three sites it is on the one that is lowest at a charge of −1, by 0.12 and 0.17 eV in PBEsol. Its other charges were started only there, and on another site its levels may differ.", "The remaining notes are on the crystal's structure and ground state.", "Without spin–orbit coupling, a narrow gap in r²SCAN+rVV10 of a compound of Sb, Te, Hg or Tl can be too wide as well as too narrow.", "With spin–orbit coupling a gap in r²SCAN+rVV10 is usually too narrow, so it needn't be nearer the real one than the gap without."], "caution": "Some of these results are doubtful; see the notes after them.", "structure": {"cell": {"a": 4.314, "b": 4.361, "c": 10.986, "alpha": 89.07, "beta": 89.46, "gamma": 61.12}, "sites": [["Te", "1a", 0, 0, 0], ["Te", "1a", 0.0043, 0.9924, 0.5149], ["Te", "1a", 0.7362, 0.7229, 0.336], ["Se", "1a", 0.5047, 0.2229, 0.1666], ["Se", "1a", 0.504, 0.23, 0.6816], ["Se", "1a", 0.7339, 0.7725, 0.8357]], "relaxed_in": "r²SCAN+rVV10", "starting_structure": "a calculated one from the Materials Project"}, "values": {"host_band_gap_eV": 1.02, "stable_charges": [1, -1], "further_charges_may_be_stable": true, "transition_levels": [{"charges": "+1/-1", "above_valence_band_eV": 0.08, "below_conduction_band_eV": 0.94}], "formation_energy_with_fermi_level_at_valence_band_top_eV": {"+3": 1.41, "+2": 1.4, "+1": 1.04, "-1": 1.2}, "formation_energy_with_fermi_level_in_mid_gap_eV": 0.7, "growth_for_these_energies": {"favours_the_defect": "most", "chemical_potentials_from_elements_at_0_K_eV": {"P": -0.29, "Se": -0.01}, "in_equilibrium_with": ["solid Te₂Se from our own calculations", "solid TeSe₂ from the Materials Project", "solid P₂TeSe₆ (structure by analogy)"]}}, "ground_state": {"method": "r²SCAN+rVV10", "program": "our DFT code", "energy_above_hull_meV_per_atom": 2, "magnetic_order": "none"}, "notes_on_the_results": {"notes": ["Aligned by the mean electrostatic potential, HSE06's valence-band top lies 0.19 eV below r²SCAN+rVV10's, and its conduction-band bottom 0.20 eV above r²SCAN+rVV10's, whose gap is 0.63 eV with the supercell's settings. These values leave out spin–orbit coupling, which narrows the ground state's gap by 0.14 eV. Unless it is said below, a deep level stays put while those edges move, so its depth changes by that edge's shift.", "The level (+1/−1) takes more than one electron at once, but there the charge 0 lies 0.07 eV higher by a hydrogen-like estimate, so near that a negative U isn't shown.", "At a charge of −1, it has 1 Se at 2.28 Å and 2 Te at 2.56 to 2.76 Å, where Se had 1 Se at 2.42 Å and 1 Te at 2.60 Å. At a charge of +1, it has 2 Se at 2.31 to 2.35 Å and 1 Te at 2.59 Å, where Se had 1 Se at 2.42 Å and 1 Te at 2.60 Å, and one Se atom has moved 0.9 Å towards the defect's site.", "At a charge of +3 it or the atoms near it can rearrange, but the best such structure that was found misses being stable by 0.36 eV where it comes nearest: it has 2 Se at 2.19 to 2.29 Å, where Se had 1 Se at 2.42 Å and 1 Te at 2.60 Å (of which 1 Te is now 3.91 Å away), and lies 1.6 Å off the site, and one Se atom has moved 2.0 Å towards the defect's site.", "These energies put the crystal 2 meV per atom above its competing phases of other formulas, which is within the functional's error, so it is taken as level with them, which narrows the chemical potentials' range or fixes them.", "At a charge of +2, where it isn't stable, the last carriers may be the band's own, which only so small a cell holds near the defect. The level (+1/−1) lies so near the valence-band top that the charge +1 may not be stable. Only the nearest neighbours are listed, so longer bonds may be left out."]}, "run_times": {"this_property": ["Our DFT code, r²SCAN single point, 2 runs (6 atoms): 10 s (50 k-points) and 26 s (252 k-points) on 4 vCPUs (Intel Xeon).", "Our DFT code, r²SCAN single point with band energies, 5 runs (6 atoms): from 14 s (140 k-points, bands at 15 k-points) to 56 s (140 k-points, bands at 370 k-points) on 4 vCPUs, summing to 2.3 min.", "Our DFT code, r²SCAN single point with band energies (6 atoms, 140 k-points, bands at 15 k-points): 5 s on 16 vCPUs (AMD EPYC).", "Our DFT code, HSE06 single point with band energies (6 atoms, 96 k-points, bands at 7 k-points): 4.0 min on 16 vCPUs (AMD EPYC).", "Our DFT code, r²SCAN DFPT Γ-point phonons, permittivity and Born charges with their ground state (6 atoms, 252 k-points, further k-points of its own for the field's response): 3.2 min on 16 vCPUs (AMD EPYC).", "pydefect, finite-size charge corrections, 20 runs: 2 to 3 s each on 4 vCPUs (AMD EPYC), summing to 48 s.", "Its runs, timed or not, include those on the perfect crystal, and any on an element, but not those behind its hull of competing phases."]}}